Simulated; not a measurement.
{"material": "amorphous In₆₉Zn₂₁W₁₀ oxide", "family": "amorphous oxide semiconductors", "design": {"base": "In", "second": "Zn", "second_percent": 21, "third": "W", "third_percent": 10, "fourth": null, "fourth_percent": 0}, "nominal_atomic_percent": {"In": 27.11, "O": 60.71, "W": 3.93, "Zn": 8.25}, "method": "One cell of this glass, which learned potentials quenched from the melt and DFT then relaxed. One cell's values scatter about the glass's. Springs kept the hot anions from pairing. So fast a quench leaves more disorder than a real glass has, and the composition may really crystallise or unmix. VASP then calculated the cells in r²SCAN+rVV10 at one k-point, without spin. A cell counts as relaxed if no force is over 0.15 eV/Å. A learned potential proposes how the ions follow a strain or a field, and directions in which it slides are pinned. That can leave one cell's modulus a fifth too high. The moduli are Voigt's averages, an upper bound. Neighbours are counted within 1.32 times the cation's usual distance to its three nearest anions, and their means are over the cations. The mean bond length averages each kind of bond's median. The formation energy is from the elements' crystals and molecules, whose runs had their own cutoff and k-meshes, with no correction. The electrons' responses are plain r²SCAN's. ε∞ is from our DFT code, by perturbation theory on a 3×3×3 mesh, with the cells as VASP had relaxed them. The ions' part of κ is VASP's, with Born charges from a finite field at one k-point. The spectrum is VASP's, of independent electrons on a 3×3×3 mesh, with the empty bands raised by HSE06's shift. Tauc's line is fitted where α is 30,000 to 200,000 per cm, and no gap is given where it ends well below the cells' lowest transitions. The index is at 633 nm, from our DFT code's ε∞, with that spectrum's dispersion.", "check_against_measurements": {"summary": "Against measurements on dense films and bulk glasses of oxides and oxynitrides, this method's mean error, and its root-mean-square error in a change, were: density 1% low and 5% (45 cases); Young's modulus 18% low and 21% (29 cases); index 1% high and 3% (34 cases); dielectric constant κ 3% low and 37% (76 cases); Tauc gap 13% low and 23% (31 cases, and 1 with no value). Over amorphous materials of all sorts, they were 1% high and 2% for 50 bond lengths, and 1% high and 13% for 53 coordination numbers. No formation energy or thermal conductivity was compared. Those cases had ε∞ from VASP's finite field at one k-point, so the index and κ with our DFT code's ε∞ haven't been compared with measurements.", "properties": {"density": {"bar": "met", "least_change_taken_as_resolved": "12%"}, "Young's modulus": {"bar": "missed, with an error in a change of 21% (23% among films), against a bar of 11% and 64% for predicting no change", "least_change_taken_as_resolved": "26%"}, "refractive index": {"bar": "missed, with an error in a change of 4.1% among films, against a bar of 3.5% and 19% for predicting no change", "least_change_taken_as_resolved": "7%"}, "dielectric constant κ": {"bar": "missed, with an error in a change of 37% (45% among films), against a bar of 15% and 90% for predicting no change", "least_change_taken_as_resolved": "57%"}, "mean bond length": {"bar": "missed, with an error in a change of 2.7% among films, against a bar of 2% and 22% for predicting no change", "least_change_taken_as_resolved": "4%"}, "mean coordination number": {"bar": "missed, with an error in a change of 13% (15% among films), against a bar of 10% and 69% for predicting no change", "least_change_taken_as_resolved": "17%"}}}, "atoms_in_the_cell": {"In": 26, "O": 59, "W": 4, "Zn": 8}, "density_g_per_cm3": 6.683, "youngs_modulus_gpa": 96.178, "mean_coordination": 5.447, "mean_bond_length_angstrom": 2.111, "formation_energy_ev_per_atom": -1.799, "static_dielectric_constant": 17.318, "refractive_index": 2.158, "tauc_gap_ev": 2.654, "bulk_modulus_gpa": 83.033, "shear_modulus_gpa": 36.795, "electronic_dielectric_constant": 4.39, "hse06_gap_between_levels_at_gamma_ev": 2.335, "failures": [], "structure_from_the_learned_potential": {"cubic_cell_side_angstrom": 10.922, "positions_angstrom": {"In": [[9.167, 1.32, 7.803], [7.464, 1.448, 10.634], [8.016, 9.177, 0.852], [6.521, 3.868, 2.186], [4.477, 8.49, 7.132], [1.756, 6.003, 2.287], [0.775, 3.681, 5.014], [7.609, 7.287, 8.94], [4.978, 6.266, 10.082], [3.777, 4.012, 4.046], [4.223, 9.407, 4.178], [2.248, 10.39, 9.128], [6.28, 5.777, 5.732], [3.615, 4.684, 7.543], [10.602, 8.768, 3.308], [1.716, 1.021, 3.192], [10.413, 8.755, 9.06], [8.099, 9.582, 6.758], [5.302, 0.75, 2.201], [6.415, 1.786, 5.206], [0.886, 9.747, 6.231], [7.214, 8.58, 4.066], [5.3, 9.623, 9.971], [1.169, 2.306, 7.905], [9.407, 6.244, 0.924], [9.463, 0.686, 3.717]], "O": [[2.886, 9.106, 5.67], [8.102, 2.184, 4.006], [10.057, 5.135, 7.381], [3.617, 5.052, 2.232], [3.186, 6.714, 6.92], [0.542, 3.706, 9.447], [9.349, 1.912, 0.87], [4.642, 4.577, 5.794], [8.829, 9.689, 4.684], [0.296, 7.862, 5.215], [0.509, 6.573, 9.493], [5.988, 10.579, 3.946], [0.461, 10.587, 4.23], [3.845, 7.342, 0.903], [0.51, 9.854, 10.57], [5.865, 5.561, 0.935], [7.211, 3.795, 6.158], [4.163, 10.4, 8.11], [6.512, 7.967, 10.59], [3.416, 10.179, 10.828], [9.98, 4.926, 4.752], [3.397, 10.681, 2.683], [7.57, 0.693, 6.595], [2.438, 2.495, 4.358], [9.159, 7.735, 7.621], [1.567, 0.394, 7.364], [0.982, 0.996, 1.217], [6.43, 10.546, 0.782], [5.621, 8.073, 5.396], [8.93, 7.598, 2.526], [4.148, 7.974, 9.145], [6.085, 2.303, 0.961], [3.729, 7.368, 3.545], [5.96, 0.753, 9.265], [8.834, 10.677, 10.327], [1.377, 8.695, 8.146], [5.943, 5.489, 3.511], [10.829, 1.303, 9.493], [8.912, 5.24, 9.995], [1.26, 8.034, 2.102], [4.691, 1.444, 6.381], [1.907, 5.358, 4.291], [5.163, 3.182, 8.376], [6.348, 5.772, 8.231], [1.851, 3.885, 6.845], [9.169, 7.876, 10.55], [3.043, 1.748, 8.984], [8.467, 4.646, 2.087], [0.129, 5.082, 1.412], [8.003, 6.825, 5.137], [3.254, 5.361, 9.433], [10.355, 2.406, 6.454], [9.932, 10.277, 7.531], [5.306, 2.566, 3.502], [6.559, 8.907, 7.972], [8.17, 2.638, 9.035], [6.1, 8.057, 2.416], [9.637, 10.31, 1.956], [10.834, 2.349, 3.413]], "W": [[4.888, 6.666, 2.251], [4.635, 1.422, 8.177], [10.482, 5.112, 9.081], [10.501, 0.551, 0.175]], "Zn": [[2.54, 9.121, 1.175], [9.864, 6.639, 6.024], [10.074, 3.419, 1.99], [7.013, 3.876, 8.128], [8.648, 5.786, 3.634], [2.222, 7.05, 5.287], [2.378, 7.06, 8.738], [8.932, 3.415, 5.429]]}}, "structure_relaxed_by_dft": {"cubic_cell_side_angstrom": 10.883, "positions_angstrom": {"In": [[9.151, 1.29, 7.762], [7.456, 1.459, 10.586], [7.976, 9.143, 0.866], [6.491, 3.85, 2.173], [4.446, 8.456, 7.118], [1.766, 5.967, 2.219], [0.771, 3.663, 5.009], [7.576, 7.24, 8.923], [4.922, 6.253, 10.069], [3.747, 3.991, 4.036], [4.233, 9.4, 4.173], [2.239, 10.372, 9.113], [6.269, 5.761, 5.761], [3.615, 4.666, 7.527], [10.57, 8.728, 3.307], [1.715, 1.023, 3.188], [10.373, 8.716, 9.037], [8.06, 9.519, 6.728], [5.256, 0.762, 2.153], [6.382, 1.742, 5.15], [0.894, 9.708, 6.213], [7.215, 8.522, 4.036], [5.303, 9.594, 9.928], [1.167, 2.3, 7.893], [9.334, 6.22, 0.924], [9.43, 0.692, 3.727]], "O": [[2.89, 9.081, 5.653], [8.056, 2.186, 3.945], [9.998, 5.064, 7.356], [3.636, 5.017, 2.208], [3.175, 6.686, 6.899], [0.502, 3.655, 9.465], [9.324, 1.909, 0.845], [4.615, 4.586, 5.761], [8.809, 9.651, 4.662], [0.308, 7.827, 5.201], [0.466, 6.527, 9.451], [5.977, 10.599, 3.924], [0.462, 10.546, 4.219], [3.807, 7.311, 0.919], [0.526, 9.782, 10.572], [5.865, 5.558, 0.936], [7.171, 3.77, 6.124], [4.152, 10.384, 8.075], [6.48, 7.919, 10.57], [3.432, 10.175, 10.8], [9.953, 4.91, 4.736], [3.38, 10.633, 2.665], [7.565, 0.675, 6.537], [2.435, 2.465, 4.39], [9.119, 7.689, 7.599], [1.584, 0.401, 7.326], [1.001, 1.005, 1.209], [6.417, 10.529, 0.772], [5.634, 8.086, 5.397], [8.869, 7.589, 2.527], [4.104, 7.957, 9.132], [6.042, 2.318, 0.911], [3.735, 7.331, 3.571], [5.978, 0.766, 9.208], [8.807, 10.621, 10.28], [1.374, 8.67, 8.128], [5.957, 5.516, 3.499], [10.809, 1.237, 9.444], [8.81, 5.239, 9.957], [1.25, 7.998, 2.094], [4.664, 1.49, 6.354], [1.888, 5.327, 4.231], [5.146, 3.195, 8.376], [6.304, 5.755, 8.152], [1.823, 3.906, 6.849], [9.131, 7.86, 10.527], [3.03, 1.758, 8.98], [8.432, 4.628, 2.076], [0.126, 5.069, 1.339], [7.985, 6.799, 5.137], [3.21, 5.327, 9.426], [10.329, 2.361, 6.388], [9.903, 10.215, 7.488], [5.272, 2.568, 3.464], [6.529, 8.886, 7.981], [8.202, 2.646, 8.99], [6.066, 8.089, 2.39], [9.614, 10.285, 1.941], [10.805, 2.344, 3.393]], "W": [[4.888, 6.653, 2.268], [4.619, 1.429, 8.152], [10.4, 5.055, 9.065], [10.474, 0.522, 0.192]], "Zn": [[2.531, 9.099, 1.17], [9.845, 6.597, 6.008], [10.051, 3.41, 1.969], [6.999, 3.85, 8.098], [8.602, 5.743, 3.636], [2.228, 7.007, 5.248], [2.333, 7.019, 8.714], [8.891, 3.396, 5.404]]}}, "run_times": ["r²SCAN response to a field in our DFT code, 4 runs (97 to 104 atoms): 32 to 41 s each on one H100."]}